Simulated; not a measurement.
{"formula": "Na2CuH3", "space_group": "Cmce", "property": "point defect", "of": {"defect": "Ca on Na's site", "site": ["Na", "8f", 0, 0.1508, 0.5708]}, "method": {"name": "r²SCAN supercell at one k-point, searched from several starting structures in PBEsol, corrected for its size, and set against HSE06's band edges", "program": "VASP 6.6.1, with our DFT code for the band edges and the permittivity, and pydefect 0.10.1 for the correction"}, "notes": ["The remaining notes are on the crystal's structure and ground state.", "The gap in r²SCAN is typically 20 to 30% too narrow, by our tests."], "caution": "Some of these results are doubtful; see the notes after them.", "structure": {"cell": {"a": 5.058, "b": 9.865, "c": 11.423}, "sites": [["Na", "8f", 0, 0.0472, 0.1527], ["Na", "8f", 0, 0.1508, 0.5708], ["Cu", "8f", 0, 0.2462, 0.3298], ["H", "8e", 0.25, 0.303, 0.25], ["H", "8f", 0, 0.0868, 0.366], ["H", "8f", 0, 0.1553, 0.9456]], "relaxed_in": "r²SCAN", "starting_structure": "a guess, made by putting other elements into another crystal's structure, and relaxing or resizing it with learned potentials"}, "values": {"host_band_gap_eV": 3.65, "stable_charges": null, "transition_levels": [{"charges": "+1/0", "above_valence_band_eV": null, "below_conduction_band_eV": null}, {"charges": "0/-1", "above_valence_band_eV": null, "below_conduction_band_eV": null}], "formation_energy_with_fermi_level_at_valence_band_top_eV": {"+1": -1.17, "0": null, "-1": 4.6}, "formation_energy_with_fermi_level_in_mid_gap_eV": null, "growth_for_these_energies": {"chemical_potentials_from_elements_at_0_K_eV": {"Ca": -1.62, "Na": -0.38}, "in_equilibrium_with": ["elemental Cu", "solid NaH from the Materials Project", "solid CaH₂ from the Materials Project"]}, "unpaired_electrons": {"+1": 0, "0": 1, "-1": 0}}, "ground_state": {"method": "r²SCAN", "program": "our DFT code", "energy_above_hull_meV_per_atom": 0, "magnetic_order": "none"}, "notes_on_the_results": {"notes": ["Charges from +1 to −3 were calculated, in a supercell of 96 atoms whose images lie 10.1 Å apart. There, at one mean-value k-point, away from Γ, VASP relaxed 23 defect structures with PBEsol, and then, with r²SCAN, the best at each charge that the defect held. A relaxation stops, often at its first step in the second functional, once it is predicted to gain under 4 meV more in the first or 8 meV in the second, and that gain is counted. One that runs out of steps may have up to 50 meV left. The size correction (after Kumagai and Oba) uses a static permittivity of 9.9 to 12.4 by axis. Of two sites it is on the one that is lowest at a charge of +1, by 0.07 eV in PBEsol. Its other charges were started only there, and on another site its levels may differ.", "Aligned by the mean electrostatic potential, HSE06's valence-band top lies 0.68 eV below r²SCAN's, and its conduction-band bottom 0.06 eV above r²SCAN's, whose gap is 2.90 eV with the supercell's settings. Unless it is said below, a deep level stays put while those edges move, so its depth changes by that edge's shift.", "The charges' crossing (+1/−1) lies 2.89 eV above the valence-band top.", "At a charge of +1, it has 7 H at 2.35 to 2.40 Å and 1 Cu at 2.94 Å, where Na had 7 H at 2.39 to 2.54 Å and 1 Cu at 2.91 Å. At a charge of −1, it has 7 H at 2.23 to 2.48 Å and 2 Cu at 2.69 to 3.01 Å, where Na had 7 H at 2.39 to 2.54 Å and 1 Cu at 2.91 Å, and one H atom has moved 2.3 Å off its site. At a charge of 0 the defect has the localised electron. 41% of its orbital is on one Ca, with 22% in all on three Cu nearby. The Ca's 7 bonds to H, of 2.35 to 2.40 Å, change by between −0.02 and +0.06 Å. Farther out, one H at 3.66 Å moves most, by 0.16 Å.", "By these energies the crystal can't form from H₂ at 1000 K and 1 bar (−0.71 eV for H), so the growth that needs the least of that gas is taken, whether or not it is the best.", "The following capture's numbers are only for information, and aren't settled, since the energy of one of its two charges isn't. At a charge of 0 the defect can capture a hole from the valence-band top, which frees 2.65 eV. The atoms then move, by 1.2 amu^½ Å in mass-weighted distance, and give 0.40 eV to phonons, so the emission peaks at 2.25 eV. Of that relaxation, 0.25 eV is the correction for the cell's size, mostly for the ions' polarisation beyond it. The motion and its forces are only those within the cell. By the forces that set off that motion, the phonons' mean energy is 100 meV, and so the Huang–Rhys factor is 4.0. That makes the band 0.47 eV wide at half its height in the cold, and 0.48 eV at 300 K. The two states' parabolas cross 3.2 eV up, which is the classical barrier to capture without light. Any error in HSE06's gap passes into these energies.", "At a charge of 0 the electron is loosely trapped. In our tests such ones came out up to 1.1 eV deeper than in HSE06, so that charge's energy and levels aren't settled. That charge may be the lowest in mid-gap, so the energy there isn't settled.", "These numbers aren't settled, and are only for information. The charges that came out stable are +1, 0 and −1. With the Fermi level at the valence-band top, the formation energy came out at 1.48 eV at a charge of 0. A localised carrier's energy is from an orbital of the distorted cell without it, and moves with its band edge from r²SCAN to HSE06. Counted from the valence-band top, the runs put the level (+1/0) at 2.65 eV and the level (0/−1) at 3.12 eV. In mid-gap the formation energy came out at 0.65 eV.", "With the Fermi level less than 1.17 eV above the valence-band top its energy is below zero, so it would form until it had pushed the Fermi level back.", "Only the nearest neighbours are listed, so longer bonds may be left out. HSE06 often makes so wide a gap too narrow, by a few tenths of an eV or, in the widest, by over 2 eV, so levels may lie further from one edge or both than is given, and one just inside the true gap may be missed. The edges' error also passes into the formation energies of charged states, and of those with a shallow or localised carrier.", "The remaining notes are on the crystal's structure and ground state.", "Learned potentials relaxed some other structures of this formula and put them higher, and DFT didn't calculate them, so one may still be lower."], "on_the_method": {"known_error": "Twenty donors' levels were 0.15 eV from measured ones on average, but the seven deeper than 0.1 eV were 0.4 off and the worst 1.4; formation energies were 0.5 eV off for Schottky and Frenkel pairs, nearly all in halides, and a like calculation of neutral oxygen vacancies was 0.8 eV off."}}, "run_times": {"this_property": ["Our DFT code, r²SCAN single point (24 atoms, 30 k-points): 9 s on 4 vCPUs (Intel Xeon).", "Our DFT code, HSE06 single point with band energies (24 atoms, 30 k-points, bands at 2 k-points): 54 s on 16 vCPUs (AMD EPYC).", "Our DFT code, r²SCAN single point with band energies (24 atoms, 108 k-points, bands at 4 k-points): 18 s on 4 vCPUs (Intel Xeon).", "Our DFT code, r²SCAN DFPT Γ-point phonons, permittivity and Born charges with their ground state (24 atoms, 81 k-points, further k-points of its own for the field's response): 84 s on 16 vCPUs (Intel Xeon).", "pydefect, finite-size charge corrections, 31 runs: 2 to 4 s each on 4 vCPUs (AMD EPYC), summing to 70 s.", "Its runs, timed or not, include those on the perfect crystal, and any on an element, but not those behind its hull of competing phases."]}}